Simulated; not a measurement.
{"formula": "Tl2Cr2TeS6", "space_group": "C2/m", "property": "relaxed structure and formation energy", "method": {"name": "r²SCAN", "program": "our DFT code", "known_error": "On compounds other than oxides and halides in our tests, it missed measured formation enthalpies by 0.06 eV per atom and volumes by 1.6% on average. Its competing phases and elements may have used any of our builds. Put on one zero, their energies agreed within 0.13 meV per atom in nine of ten, but about one magnetic run in fifty ended in another state."}, "notes": ["A learned potential took the relaxation's first steps, and DFT finished it. No distortion of lower symmetry was looked for, except any that an order of spins or orbitals brings, so the crystal may be unstable against one.", "The values with spin–orbit coupling rest on a further run, with no atom moved and the spins started along c. All the others leave it out. In our tests on six compounds, our DFT code and VASP differed by 0.01 eV per atom on average in the coupling's effect on the formation energy.", "The hull is built from a list of measured and predicted phases of these elements, in the same method. Most of those were relaxed by a learned potential and then loosely by DFT, which in a few left the potential's cell as it was.", "In our tests the cohesive energies of 22 transition metals missed by 0.4 eV per atom on average, and a compound carries its elements' errors in proportion.", "Without spin–orbit coupling, which lowers free atoms of Tl, Pb, Bi and Po, the cohesive energy is too high.", "A label such as S1 counts that element's sites, in the structure's order.", "Our list of phases has no other structure of this formula, so none was compared.", "r²SCAN can choose the wrong magnetic order, or give one to a crystal that really has none."], "caution": "Some of these results are doubtful; see the notes after them.", "values": {"formation_energy_eV_per_atom": -0.607, "energy_above_hull_meV_per_atom": 35, "cohesive_energy_eV_per_atom": 3.44, "band_gap_eV": 0.5, "gap_is_direct": false, "least_direct_gap_eV": 0.74, "density_g_per_cm3": 5.32, "volume_Å3_per_atom": 23.61, "magnetic_order": "ferromagnetic", "kind_of_order_is_decided_in_this_method": true, "net_moment_μB_per_formula_unit": 6.0, "formation_energy_with_spin_orbit_eV_per_atom": -0.577, "band_gap_with_spin_orbit_eV": 0.4, "dimensions_of_bonding": 3, "is_polar": false, "nearest_neighbours_Å": {"Cr–S": 2.45, "Te–S": 2.63, "Tl–S": 3.16}, "neighbours": {"Tl": "6 S (2 at 3.16, 2 at 3.20 and 2 at 3.24 Å) and 3 Tl (1 at 3.51 and 2 at 3.72 Å)", "Cr": "6 S at 2.45 Å [CrS₆ octahedron, angles 83 to 93°]", "Te": "6 S (4 at 2.63 and 2 at 2.65 Å) [TeS₆ octahedron, angles 84 to 96°]", "S1": "2 Cr at 2.45 Å, 1 Te at 2.65 Å and 2 Tl at 3.24 Å", "S2": "2 Cr at 2.45 Å, 1 Te at 2.63 Å and 2 Tl at 3.16 and 3.20 Å"}, "shortest_distances_of_other_pairs_Å": {"Cr–Cr": 3.64}, "lowest_mixture_of_other_formulas": [{"formula": "TlCr3S5", "space_group": "C2/m", "share_of_atoms": 0.545, "formation_energy_eV_per_atom": -0.988, "structure_is_from": "the Materials Project"}, {"formula": "Tl2TeS3", "space_group": "Pnma", "share_of_atoms": 0.364, "formation_energy_eV_per_atom": -0.284, "structure_is_from": "the Materials Project"}, {"formula": "S", "share_of_atoms": 0.061}, {"formula": "Te", "share_of_atoms": 0.03}], "energy_above_that_mixture_meV_per_atom": 35}, "structure": {"cell": {"a": 6.316, "b": 10.958, "c": 7.759, "beta": 104.65}, "sites": [["Tl", "4g", 0, 0.1603, 0], ["Cr", "4h", 0, 0.3328, 0.5], ["Te", "2c", 0, 0, 0.5], ["S", "4i", 0.3032, 0, 0.3188], ["S", "8j", 0.2352, 0.1781, 0.6813]], "relaxed_in": "r²SCAN", "before_relaxation": {"source": "a calculated one from the Alexandria database", "space_group": "C2/m", "cell": {"a": 6.334, "b": 10.979, "c": 7.769, "beta": 104.4}, "sites": [["Tl", "4g", 0, 0.1598, 0], ["Cr", "4h", 0, 0.3328, 0.5], ["Te", "2c", 0, 0, 0.5], ["S", "4i", 0.3057, 0, 0.3199], ["S", "8j", 0.2343, 0.179, 0.6799]]}}, "notes_on_the_results": {"notes": ["Through its 6 S, Tl shares edges with 3 Tl, 4 Cr and 2 Te, and corners with 4 Cr and 2 Te. Through its 6 S, Cr shares edges with 4 Tl, 3 Cr and 3 Te, and corners with 4 Tl. Through its 6 S, Te shares edges with 4 Tl and 6 Cr, and corners with 4 Tl.", "The formation energy is relative to hcp Tl, antiferromagnetic bcc Cr, trigonal Te and orthorhombic S₈.", "The gap depends on the magnetic order: on the k-points of the final runs in r²SCAN, an order with opposed spins at +2.9 meV per Cr has a gap about 0.4 eV wider than the given order's.", "The band gap is indirect, from the zone-boundary point k = (0, 1, 0) to a point near k = (0.53, 0, 0.02). Both edges of the gap belong to the majority spin. The least direct gap within one spin lies at a point near k = (0.31, 0.93, −0.14). Here k is in the reciprocal axes of the conventional cell.", "Spin–orbit coupling changes the gap by at most a third, and on average narrows the direct gaps by under a third of the least one, so the bands are taken not to be inverted by it.", "Without a U, the gap in r²SCAN of a compound with moments on an open d shell can be several times too narrow."]}, "run_times": {"relaxation_and_ground_state": ["The learned potential PET-OMat, first guess at the structure, which DFT may not use (11 atoms): 7 s on 4 vCPUs (AMD EPYC).", "Our DFT code, r²SCAN single point, 7 runs (11 atoms): from 11 s (40 k-points, spin-polarised) to 47 s (81 k-points, spin-polarised, light settings) on 4 vCPUs (Intel Xeon), summing to 3.6 min.", "Our DFT code, r²SCAN single point, 12 runs (spin-polarised): from 10 s (22 atoms, 40 k-points, light settings) to 24 s (11 atoms, 192 k-points) on 16 vCPUs (Intel Xeon), summing to 3.0 min.", "Our DFT code, r²SCAN relaxation, 4 runs (spin-polarised): from 8 s (11 atoms, 180 k-points, 2 steps) to 45 s (22 atoms, 80 k-points, 3 steps) on 16 vCPUs, summing to 97 s.", "Our DFT code, r²SCAN single point with band energies, 3 runs (11 atoms, 160 k-points, spin-polarised): from 11 s (bands at 15 k-points) to 30 s (bands at 168 k-points) on 16 vCPUs (Intel Xeon), summing to 66 s.", "Our DFT code, r²SCAN single point with band energies (11 atoms, 48 k-points, bands at 18 k-points, spin-polarised): 30 s on 4 vCPUs (Intel Xeon).", "Our DFT code, r²SCAN+SOC single point with band energies, 2 runs (11 atoms, 48 k-points): 8 s (with a search for the band edges over many further k-points) and 19 s (bands at 18 k-points) on 16 vCPUs.", "Together these used 1.9 vCPU-hours."]}}